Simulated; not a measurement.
{"film": "amorphous InGaZnO₄", "defect": "one H in an oxygen vacancy", "method": "Plane-wave PAW DFT in VASP 6.6.1, with the potentials In_d, Ga_d_GW, Zn, O and H, at 450 eV, in a periodic amorphous cell of about 72 metal atoms, made self-consistent at the one k-point (¼, ¼, ¼). Each run begins with a rough one in PBEsol, which in a charged cell gives a BRMIX warning, as it starts from neutral atoms. Every run is a single point at a structure that r²SCAN relaxed in our DFT code, in a cell that a learned potential had quenched. A defect's structure is a minimum from a search about one site. It needn't be the lowest there, nor its charge the stable one. The cell has one defect for about 100 O, and a uniform background cancels any charge. Its O are matched to the perfect film's by the least movement, which also names any vacant site, and a distance from the defect is from the nearest of that site and its H. r²SCAN and LAK are meta-GGAs, and HSE06 is a screened hybrid. A quadrupole coupling, as NMR sees it, is C_Q = eQV_zz/h, where V_zz is the largest principal value in size of the electric field gradient at the nucleus, with the atoms at rest and no spin. η is that tensor's asymmetry, from 0 to 1, and near 1 the sign of C_Q means little. Q is 2.85783 for ²H, −25.58 for ¹⁷O, 772 for ¹¹⁵In, 107 for ⁷¹Ga and 122 for ⁶⁷Zn, in mb (Pyykkö, Mol. Phys. 116, 1328, 2018), the last good to 8%. The cores are frozen, so their polarisation is left out. The atoms described are any H, any hydroxyl's O, the nearest metal to any H on metal and, where electrons are trapped, the nearby metal or pair of metals whose spheres gain most s electrons in r²SCAN. Beside an H, those must also match the metals that hold the electrons in our DFT code. If that leaves no O or no metal, the most changed one is added, which is that within 4 Å whose 1s level the defect moves most, up or down. In, Ga and Zn count as bonded to O within 2.65, 2.35 and 2.5 Å, and to H within 2.45, 2.2 and 2.25, and H to O within 1.3.", "film's_making": "The film is modelled by 8 cubic, periodic and stoichiometric cells of 168 atoms, with no surface and no hydrogen of their own. A learned potential cooled each from a melt, at 10 K/ps from 1,900 to 700 K, at no pressure. r²SCAN relaxed the cells to zero pressure, though a cube keeps a shear stress of about 1 GPa, and aged them: it put a vacancy (neutral, and +2) or a proton at each O, or a hydride beside each metal atom, relaxed, undid that and relaxed again, and kept any form that was over 0.04 eV lower with no O–O or metal–metal bond. A wider search can still find lower ones. A sputtered or ALD film isn't made so, and its structure may differ.", "known_errors": "Against PySCF's r²SCAN with all electrons in 11 small molecules, the gradients at In, Ga and Zn were on average 10 to 12% too small with the usual potentials, and 2 to 4% with semicore ones, which free the next s and p shells. With either they were about 4% too small at O, and 3% too large at H. In four cells of amorphous InGaZnO₄, semicore potentials raised In's by 10%, Ga's by 9% and Zn's by 4%. No value here is corrected for that. In five defects' cells with the usual potentials, a cutoff of 600 eV or four k-points moved an element's in r²SCAN by under 1% on average. No larger cell was tried, and no second code has repeated a film.", "lab_check": "Against seven measured couplings of Zn, Ga and O in crystalline oxides and hydroxides, r²SCAN's median miss was 20%, which misses our bar of 15%, LAK's 20% and HSE06's 18%. r²SCAN's were 20 to 26% too small at three Ga, 43% at the one Zn, and up to 17% too large at three O. With semicore potentials, which we tried afterwards, its median miss was 18%. We found none at In or H, or in a film.", "series": "Quadrupole couplings: single H atoms in oxygen vacancies in amorphous InGaZnO₄", "cell": {"name": "cell 7, site 114", "atoms_with_no_defect": "In24 Ga24 Zn24 O96", "side_Å": 12.85, "film's_density_g/cm³": 5.84}, "charge": "−1", "hydrogen_is": "H on metal", "metals_about_the_vacant_site_in_the_perfect_film": "InGa2Zn", "atoms_within_4_Å_of_the_defect_or_described_below,_by_their_numbers_in_this_cell,_xyz_in_Å": "the vacant site: -0.28 -0.24 -0.53; H 167: 0.00 0.00 0.00; In 0: 0.12 -0.34 1.81; Ga 38: -0.54 -1.86 -1.59; Zn 55: 0.90 0.89 -1.72; Ga 31: -2.27 0.65 -1.04; O 113: -0.23 -0.31 -2.90; O 99: -2.33 -1.16 -1.45; O 119: -1.11 2.03 -1.51; O 164: 1.51 2.17 -0.23; O 140: -2.54 0.91 0.77; O 92: 0.06 1.94 2.15; O 141: -0.29 -2.44 1.69; O 136: 2.18 -0.15 2.09; Zn 53: -0.22 3.12 -0.10; Zn 61: 0.70 -3.32 0.31; O 86: 2.55 -0.20 -2.34; Ga 47: -1.78 2.16 1.91; In 22: 3.12 1.33 0.88; O 76: -1.05 -0.21 3.53; O 118: -0.06 -2.96 -3.11; Ga 26: -3.68 -2.18 -0.69; O 98: 1.51 2.25 -3.00; In 10: 1.32 -1.45 -3.93; O 159: 2.56 -3.04 -0.48", "about_this_form": ["A wider search in r²SCAN has since found a lower form at this site and charge.", "In r²SCAN this form's highest filled level lies over the conduction edge or within 0.3 eV of it, so in a larger cell the band may take its electrons.", "Its H is bonded as at charge +1, and metals nearby trap the two further electrons. Except in Ga-rich films with no In, such forms nearly always lie over their site's form at +1 in HSE06, even with the Fermi level at the conduction edge."], "nuclei": [{"nucleus": "²H of atom 167", "is": "an H on metal", "neighbours_(and_how_many_O_each_metal_has)": "In at 1.84 Å (4 O), Zn at 2.13 Å (5 O); nearest O at 2.65 and 2.76 Å", "C_Q_MHz": {"r²SCAN": 0.047, "LAK": 0.048, "HSE06": 0.049}, "η": {"r²SCAN": 0.13, "LAK": 0.12, "HSE06": 0.14}}, {"nucleus": "¹⁷O of atom 118", "is": "the most changed O within 4 Å", "neighbours_(and_how_many_O_each_metal_has)": "Ga at 1.94 Å (3 O), Zn at 1.94 Å (5 O), In at 2.18 Å (6 O), In at 2.20 Å (6 O)", "from_the_defect_Å": 3.75, "in_the_perfect_film": "Ga at 1.80 Å (4 O), Zn at 2.03 Å (5 O), In at 2.20 Å (6 O), In at 2.37 Å (6 O)", "moved_from_there_Å": 0.41, "in_the_perfect_film_in_r²SCAN": {"C_Q_MHz": -3.53, "η": 0.93}, "C_Q_MHz": {"r²SCAN": -2.32, "LAK": -2.28, "HSE06": -2.54}, "η": {"r²SCAN": 0.61, "LAK": 0.58, "HSE06": 0.45}}, {"nucleus": "¹¹⁵In of atom 0", "is": "the nearest metal to an H on metal", "neighbours": "O at 2.09, 2.09, 2.14 and 2.30 Å; H at 1.84 Å; nearest metal Ga at 3.14 Å", "from_the_defect_Å": 1.84, "in_the_perfect_film": "O at 2.08, 2.09, 2.12, 2.18 and 2.31 Å; nearest metal Ga at 3.21 Å", "moved_from_there_Å": 0.21, "in_the_perfect_film_in_r²SCAN": {"C_Q_MHz": 170, "η": 0.14}, "C_Q_MHz": {"r²SCAN": -166, "LAK": -166, "HSE06": -172}, "η": {"r²SCAN": 0.78, "LAK": 0.77, "HSE06": 0.77}}, {"nucleus": "⁷¹Ga of atom 38", "is": "a metal with a share of the trapped electrons", "neighbours": "O at 1.93, 1.94 and 2.05 Å; nearest metal Zn at 2.70 Å", "from_the_defect_Å": 1.95, "in_the_perfect_film": "O at 1.80, 1.84, 1.88 and 1.89 Å; nearest metal Ga at 2.71 Å", "moved_from_there_Å": 0.54, "s_electrons_gained_in_r²SCAN": 0.19, "in_the_perfect_film_in_r²SCAN": {"C_Q_MHz": -26.2, "η": 0.57}, "C_Q_MHz": {"r²SCAN": 29.9, "LAK": 30.9, "HSE06": 30.8}, "η": {"r²SCAN": 0.35, "LAK": 0.44, "HSE06": 0.41}}], "other_atoms_within_4_Å": {"columns": "the atom (and its neighbours), its distance from the defect in Å, C_Q in MHz in the perfect film in r²SCAN, the same here in r²SCAN, LAK and HSE06, and η here in r²SCAN", "rows": ["Zn 55 (5 O and 1 H, was 6 O) 2.02 -18.8 -11.0 -11.4 -11.4 0.51", "Ga 31 (4 O, was 5 O) 2.24 13.4 18.6 18.7 19.0 0.48", "O 113 (In2GaZn) 2.37 -3.46 -4.93 -4.73 -5.02 0.42", "O 99 (Ga3) 2.42 4.83 5.13 4.80 5.33 0.42", "O 119 (InGaZn2) 2.61 3.18 3.76 3.56 3.92 0.66", "O 164 (In2Zn2) 2.65 -2.73 -2.73 -2.62 -2.85 0.72", "O 140 (Ga2Zn) 2.81 4.38 4.41 4.07 4.59 0.73", "O 92 (In2Ga, was In3Ga) 2.89 -4.04 -4.91 -4.73 -5.08 0.71", "O 141 (InGaZn) 2.98 5.18 4.42 4.15 4.68 0.57", "O 136 (In2Zn, was In2GaZn) 3.02 2.83 3.27 3.05 3.45 0.68", "Zn 53 (4 O) 3.13 17.4 -17.8 -18.0 -18.3 0.93", "Zn 61 (4 O) 3.34 23.4 -21.9 -21.8 -22.4 0.68", "O 86 (InGa2Zn) 3.36 -3.03 -3.21 -3.07 -3.36 0.76", "Ga 47 (4 O) 3.38 -17.9 -16.7 -16.8 -17.3 0.48", "In 22 (5 O, was 6 O) 3.50 -187 -220 -216 -235 0.79", "O 76 (In3) 3.69 4.79 5.14 4.71 5.44 0.76", "Ga 26 (4 O) 3.91 15.4 19.2 19.1 19.8 0.68", "O 98 (InGaZn2) 3.94 1.78 -1.91 -1.87 -2.00 0.77", "In 10 (6 O) 3.95 -212 -172 -170 -180 0.39", "O 159 (In2GaZn, was InGaZn) 3.99 -4.27 3.01 2.84 3.29 0.82"]}, "run_times": ["r²SCAN ground state, with core levels and field gradients, in VASP, 2 runs (168 atoms): 541 to 658 s each on 16 vCPUs (AMD EPYC).", "LAK ground state, with core levels and field gradients, in VASP (168 atoms): 666 s on 16 vCPUs (AMD EPYC).", "HSE06 ground state, with core levels and field gradients, in VASP (168 atoms): 4,873 s on 16 vCPUs (AMD EPYC)."]}